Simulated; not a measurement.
{"formula": "Ba2Al2O5", "space_group": "Imma", "property": "spin–orbit splittings at the band edges", "method": {"name": "r²SCAN with spin–orbit coupling", "program": "dft", "known_error": "In our tests on 11 semiconductors with no atom heavier than tellurium, r²SCAN's split-off energies were typically 5% under the measured ones (in Carrier and Wei, arXiv:cond-mat/0403409), while its gaps are usually too narrow, and its spin splittings have had only one test against measurement (Sakano et al., arXiv:1205.3005)."}, "notes": ["The bands, and so the gap, were made self-consistent with spin–orbit coupling, with no atom moved.", "The crystal has an inversion, which with time reversal keeps every level twofold, so no band's spins are split.", "The remaining notes are on the crystal's structure and ground state.", "The gap in r²SCAN is typically 20 to 30% too narrow, by our tests."], "structure": {"cell": {"a": 5.687, "b": 14.811, "c": 5.812}, "sites": [["Ba", "8h", 0, 0.1184, 0.5072], ["Al", "4a", 0, 0, 0], ["Al", "4e", 0, 0.25, 0.0748], ["O", "4c", 0.25, 0.25, 0.25], ["O", "8g", 0.25, 0.0063, 0.25], ["O", "8h", 0, 0.1399, 0.9576]], "relaxed_in": "r²SCAN", "starting_structure": "a guess, made by putting other elements into a known structure and scaling its cell"}, "values": {"r²SCAN_gap_without_the_coupling_eV": 3.22, "r²SCAN_gap_with_the_coupling_eV": 3.22, "valence_top_at": "Γ", "conduction_bottom_at": "Γ", "valence_spin_splitting_meV": 0, "valence_spin_splitting_coefficient_α_eV_Å": 0, "conduction_spin_splitting_meV": 0, "conduction_spin_splitting_coefficient_α_eV_Å": 0}, "ground_state": {"method": "r²SCAN", "program": "dft", "energy_above_hull_meV_per_atom": 141, "magnetic_order": "none"}, "notes_on_the_results": {"notes": ["Without the coupling, neither edge is a threefold level that lies clear of the other bands, so no split-off energy is given.", "The remaining notes are on the crystal's structure and ground state.", "The crystal's relaxation began in space group Ima2 with 18 atoms in the primitive cell, and ended within 0.03 Å of the higher symmetry of space group Imma."]}, "run_times": {"this_property": ["r²SCAN+SOC single point with band energies (18 atoms, 36 k-points, with a search for the band edges over many further k-points): 22 s on 16 vCPUs (AMD EPYC)."]}}